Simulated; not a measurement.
{"formula": "RuPt8", "space_group": "I4/mmm", "property": "magnetocrystalline anisotropy and orbital moments", "method": {"name": "r²SCAN with spin–orbit coupling, in the projected form, by second variation, summed by tetrahedra", "program": "dft", "known_error": "On 20 ferromagnetic metals in our tests, given their measured structures and orders, it had the measured easy direction for 16 and the anisotropy constant within a factor of two for 10, but another order can reverse its sign. r²SCAN has no unique form for spins that can tilt. On 60 random magnets with small cells, in the DFT code but with smearing, older PAW data and coarser k-meshes, the spin–orbit part in its multicollinear form, which we trust less, differed from the projected form's by a median of 21%, and had the other sign for 6. In the projected form, second variation came within 10% of self-consistent runs for 56 of the 58 of those that had both."}, "notes": ["The anisotropy field is 2K/M, the magnetic hardness is √(K/μ₀M²), and the bound on the energy product is for a coercivity as large as that field.", "With so heavy an element, second variation can be a third off a self-consistent result.", "The anisotropy is for 0 K, and includes the dipolar energy. We haven't tested the orbital moments against measurements.", "An element's sites are numbered as they come in the structure.", "The remaining notes are on the crystal's structure and ground state.", "The magnetic orders were compared without spin–orbit coupling, which is strong on Ru, and can change which is lowest.", "r²SCAN can give a metal moments that are too large, or that the real one lacks, and can choose the wrong order."], "values": {"anisotropy_constant_MJ_per_m3": 1.02, "anisotropy_energy_meV_per_magnetic_atom": 0.87, "easy_axis": "c", "direction_is_clear_of_the_k_point_error": true, "anisotropy_field_T": 5.6, "magnetic_hardness_parameter": 2.46, "bound_on_the_energy_product_kJ_per_m3": 42, "spin_magnetisation_T": 0.46, "orbital_moments_μB": {"spins along c": {"Ru": 0.082, "Pt1": 0.068, "Pt2": 0.076}, "spins along [110]": {"Ru": 0.065, "Pt1": 0.062, "Pt2": 0.083}}}, "structure": {"cell": {"a": 8.353, "c": 3.937}, "sites": [["Ru", "2a", 0, 0, 0], ["Pt", "8h", 0.3364, 0.3364, 0], ["Pt", "8i", 0.3307, 0, 0]], "relaxed_in": "r²SCAN", "starting_structure": "a calculated one, made by putting other elements into a structure from the Materials Project or the Crystallography Open Database and relaxing it with the learned potential PET-OMat"}, "ground_state": {"method": "r²SCAN", "program": "dft", "energy_above_hull_meV_per_atom": 0, "magnetic_order": "ferromagnetic"}, "notes_on_the_results": {"notes": ["Spin–orbit coupling is added to the collinear state by second variation. In r²SCAN the spin moments within atomic spheres are Ru 2.14, Pt1 0.42, Pt2 0.42 μB. The magnetic atoms are taken to be those of Ru.", "The easy axis is c. Spins at right angles to it, along [110], cost 0.87 meV per magnetic atom more, so K = 1.02 MJ/m³, to within about 0.23 from the k-points and how they are summed. Within the plane, [110] is easier than a by 0.33 meV per magnetic atom.", "In meV per magnetic atom, the energy along [110] less that along c is made of +0.98 from spin–orbit coupling in second variation with smearing, −0.12 from removing the smearing and +0.01 from the dipolar fields between the atoms (without a sample's shape). Half the change in each element's spin–orbit energy is Ru +0.16, Pt +1.63. That splits what two elements cause together equally between them, and would add up to the first part if second order were exact. Here the shares add up to +1.78, which is far from it, so they are at best a rough guide to which element causes the anisotropy.", "Orbital moments are means over a site's atoms, projected on orthogonalised (Löwdin) atomic orbitals, in second variation, and positive where parallel to the atom's spin.", "The dipolar part is summed over the spin density of the run without spin–orbit coupling. It leaves out each atom's field on itself, taking an atom to be all the points that lie nearest to it.", "In its projected form, r²SCAN sees the spin density only along the direction that is being tested, so a tilt of the spins away from that direction has no exchange field.", "By the DFT code's own check, second variation's spin–orbit part may be off even in sign, through terms of higher order in the coupling or too coarse a k-mesh.", "The finest k-mesh has 9,720 points. The directions' energies are summed on it by tetrahedra, which have no smearing but converge more slowly with the k-mesh. The density, the spin and orbital moments and the elements' shares have a Gaussian smearing of 0.1 eV. The PAW data and the cutoff, of 627 eV, are the defaults of the DFT code."]}, "run_times": {"this_property": ["r²SCAN single point (9 atoms, 360 k-points, spin-polarised): 33 s on 4 vCPUs (Intel Xeon).", "NumPy and SciPy, dipolar sum over the spin density: 7 s on 4 vCPUs (Intel Xeon).", "r²SCAN single point with force-theorem magnetic anisotropy, continued from the converged state, 2 runs (9 atoms, 360 k-points, spin-polarised): 5.5 min (2,880-point k-mesh for the non-self-consistent bands) and 12 min (9,720-point k-mesh for the non-self-consistent bands) on 4 vCPUs (Intel Xeon).", "Together these used 73 vCPU-minutes."]}}